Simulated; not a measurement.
{"formula": "Ba2IrO4", "space_group": "I4/mmm", "property": "electric field gradients and quadrupole couplings", "method": {"name": "r²SCAN", "program": "dft", "known_error": "These runs use the DFT code's usual PAW data, as the ground state did."}, "notes": ["The gradients are for atoms at rest. Vzz is the tensor's principal value of largest size. A coupling is the size of eQVzz/h, for the isotope's tabulated quadrupole moment Q (Stone, IAEA, INDC(NDS)-0833, 2021). A site's number counts its element's sites in the structure's order.", "Spin–orbit coupling is left out, which can move the gradients at and beside Ir. In our tests it moved some heavy elements' by next to nothing, and Bi's in Bi₂Se₃ by over half.", "The gradients are those of the magnetic state, whose order, uneven filling of the orbitals or slight distortion can give a site a gradient or an asymmetry that the structure's symmetry forbids. Where it makes a site's atoms differ, the largest is given. An NQR line leaves out the hyperfine field of that order, which would split it.", "The gradient at Ir depends on how its open d shell is filled, which spin–orbit coupling, left out here, can change. In our tests on four salts of Fe with nearly degenerate d orbitals, the splittings were mostly 1.6 to 3 times too large.", "The remaining notes are on the crystal's structure and ground state.", "Without a U, r²SCAN can turn an insulating oxide or halide with moments into a metal.", "The magnetic orders were compared without spin–orbit coupling, which is strong on Ir, and can change which is lowest.", "r²SCAN can give a metal moments that are too large, or that the real one lacks, and can choose the wrong order."], "caution": "Some of these results are doubtful; see the notes after them.", "structure": {"cell": {"a": 4.013, "c": 13.364}, "sites": [["Ba", "4e", 0, 0, 0.3547], ["Ir", "2a", 0, 0, 0], ["O", "4c", 0, 0.5, 0], ["O", "4e", 0, 0, 0.1544]], "relaxed_in": "r²SCAN", "starting_structure": "a calculated one from the Materials Project"}, "values": {"sites": {"Ba": {"Vzz_1e21_V_per_m2": -0.42, "asymmetry": 0.0, "isotope": "137Ba", "quadrupole_coupling_size_MHz": 2.41, "highest_NQR_line_MHz": 1.21}, "Ir": {"Vzz_1e21_V_per_m2": -16.6, "asymmetry": 0.0, "Vzz_axis": "along c (towards a neighbouring O)", "isotope": "191Ir", "quadrupole_coupling_size_MHz": 327, "highest_NQR_line_MHz": 163}, "O1": {"Vzz_1e21_V_per_m2": 14.5, "asymmetry": 0.1, "isotope": "17O", "quadrupole_coupling_size_MHz": 8.94, "highest_NQR_line_MHz": 2.68}, "O2": {"Vzz_1e21_V_per_m2": 9.38, "asymmetry": 0.0, "isotope": "17O", "quadrupole_coupling_size_MHz": 5.81, "highest_NQR_line_MHz": 1.74}}}, "ground_state": {"method": "r²SCAN", "program": "dft", "energy_above_hull_meV_per_atom": 14, "magnetic_order": "ferromagnetic", "kind_of_order_is_decided_in_this_method": false}, "notes_on_the_results": {"notes": ["By Löwdin's projections in the DFT code, Ir's d orbitals hold 7.04 electrons, and dxy + dx²−y² − (dxz + dyz)/2 − dz² is −0.09, with z along the axis of Vzz. These counts move charge from anions to cations, so they compare only between sites with like neighbours, and to about 0.03 electron. A positive imbalance makes Vzz more positive, but uneven p orbitals, which aren't counted, often outweigh it.", "The gradient at Ir is less sure than the known error says.", "At Ba, O1 and O2, a coarser mesh of k-points may change the gradient by up to a quarter, or by 0.04 × 10²¹ V/m² where it is small.", "The remaining notes are on the crystal's structure and ground state.", "The magnetic order is undecided, since the lowest states are too close to rank with confidence."]}, "run_times": {"this_property": ["r²SCAN single point with electric field gradients (7 atoms, 3,888 k-points, spin-polarised): 78 s on 4 vCPUs (Intel Xeon).", "r²SCAN single point with electric field gradients on a coarser k-mesh as a check (7 atoms, 1,728 k-points, spin-polarised): 1.9 min on 4 vCPUs (Intel Xeon).", "r²SCAN single point (7 atoms, 800 k-points, spin-polarised): 56 s on 4 vCPUs (Intel Xeon).", "Together these used 17 vCPU-minutes."]}}